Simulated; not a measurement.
{"formula": "Ca3Ru4Sn4", "space_group": "I-43m", "property": "plasma frequency and Fermi velocity", "method": {"name": "r²SCAN", "program": "The DFT code and BoltzTraP2 26.3.1", "known_error": "In our tests on 28 metals, its plasma frequencies missed the measured ones by 13% in the median and were mostly too high, most of all in the magnets Fe and FeSn, at 1.7 and 2.6 times the measured."}, "notes": ["BoltzTraP2 interpolated the bands from 220 irreducible k-points. The sums over the Fermi surface are at 300 K, without spin–orbit coupling. The plasma frequency is Drude's, unscreened. All electrons are taken to have one mean free path λ, which isn't calculated. Correlations that make electrons heavier are left out."], "structure": {"cell": {"a": 7.99}, "sites": [["Ca", "6b", 0, 0.5, 0.5], ["Ru", "8c", 0.1197, 0.1197, 0.1197], ["Sn", "8c", 0.3039, 0.3039, 0.3039]], "relaxed_in": "r²SCAN", "starting_structure": "a calculated one from the Alexandria database"}, "values": {"plasma_frequency_eV": 2.21, "rms_fermi_velocity_1e5_m_per_s": 2.51, "resistivity_times_mean_free_path_1e-16_ohm_m2": 26.8}, "ground_state": {"method": "r²SCAN", "program": "dft", "energy_above_hull_meV_per_atom": 73, "magnetic_order": "none"}, "notes_on_the_results": {"notes": ["On their own k-mesh, these sums have 0.69 states per eV and atom at the Fermi level."]}, "run_times": {"this_property": ["r²SCAN single point with band energies, 2 runs (11 atoms, 6×6×6 k-mesh): 21 s (bands at 47 k-points) and 23 s (bands at 20 k-points) on 4 vCPUs.", "r²SCAN single point with band energies, 5 runs (11 atoms, 6×6×6 k-mesh): from 18 s (bands at 220 k-points) to 40 s (bands at 320 k-points) on 16 vCPUs, summing to 2.6 min.", "BoltzTraP2, band interpolation and Boltzmann transport, 4 runs (11 atoms): from 3 s (6 bands, 20 irreducible k-points) to 4 s (6 bands, 220 irreducible k-points) on 4 vCPUs (Intel Xeon), summing to 13 s.", "Together these used 46 vCPU-minutes."]}}